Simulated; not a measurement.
{"formula": "SrHCl", "space_group": "P4/nmm", "property": "spin–orbit splittings at the band edges", "method": {"name": "r²SCAN with spin–orbit coupling", "program": "dft", "known_error": "In our tests on 11 semiconductors with no atom heavier than tellurium, r²SCAN's split-off energies were typically 5% under the measured ones (in Carrier and Wei, arXiv:cond-mat/0403409), while its gaps are usually too narrow, and its spin splittings have had only one test against measurement (Sakano et al., arXiv:1205.3005)."}, "notes": ["The bands, and so the gap, were made self-consistent with spin–orbit coupling, with no atom moved.", "The crystal has an inversion, which with time reversal keeps every level twofold, so no band's spins are split.", "Coordinates of k are in the reciprocal axes of the conventional cell.", "The remaining notes are on the crystal's structure and ground state.", "The gap in r²SCAN is typically 20 to 30% too narrow, by our tests."], "structure": {"origin_choice": 2, "cell": {"a": 4.103, "c": 6.979}, "sites": [["Sr", "2c", 0.25, 0.25, 0.202], ["H", "2a", 0.75, 0.25, 0], ["Cl", "2c", 0.25, 0.25, 0.6489]], "relaxed_in": "r²SCAN", "starting_structure": "a measured one from the Crystallography Open Database"}, "values": {"r²SCAN_gap_without_the_coupling_eV": 4.42, "r²SCAN_gap_with_the_coupling_eV": 4.42, "valence_top_at": "near k = (0.1, 0.06, 0.5)", "conduction_bottom_at": "Z", "valence_spin_splitting_meV": 0, "valence_spin_splitting_coefficient_α_eV_Å": 0, "conduction_spin_splitting_meV": 0, "conduction_spin_splitting_coefficient_α_eV_Å": 0}, "ground_state": {"method": "r²SCAN", "program": "dft", "energy_above_hull_meV_per_atom": 0, "magnetic_order": "none"}, "notes_on_the_results": {"notes": ["Without the coupling, neither edge is a threefold level that lies clear of the other bands, so no split-off energy is given."]}, "run_times": {"this_property": ["r²SCAN+SOC single point with band energies (6 atoms, 72 k-points, with a search for the band edges over many further k-points): 7 s on 16 vCPUs (AMD EPYC)."]}}